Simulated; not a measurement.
{"formula": "TbVO4", "space_group": "I4_1/amd", "property": "relaxed structure and ground state", "method": {"name": "BLYP", "program": "our DFT code", "in_general": "The crystal is relaxed with density functional theory in our DFT code, a plane-wave PAW code, using BLYP, a GGA functional, with spin. DFT starts from a learned potential's guess (PET-MAD or PET-OMat) where that lies near the starting structure, and from the starting structure too where the guess goes far. A few collinear magnetic orders are tried wherever a moment survives, and the relaxation keeps the starting symmetry unless such an order lowers it. All this is at 0 K, for perfectly ordered crystals, without zero-point energy, spin–orbit coupling, a Hubbard U or long-range dispersion forces.", "caveats": ["Holding 4f in the core can leave false steps in formation energy against La and Lu, which keep it in the valence. We haven't measured them in BLYP. A frozen 4f shell overstates the lanthanides' contraction. In our r²SCAN tests against measured cells, insulators' volumes were typically 2% too large with Pr or Nd and 1 to 2% too small with Dy to Tm, against 0.5% too large with Y, La or Lu.", "Tb's filled 4f level can really lie above the anions' bands, and narrow the gap greatly. Tb₂O₃'s measured optical gap is 3.8 eV (quoted by Gillen et al., arXiv:1208.0503), while in our test HSE06 gave 5.1 with that shell frozen.", "Our PAW files hold the 4f electrons of Tb in the core, as those of a trivalent ion, so its 4f moments and levels are left out unless a method treats that shell by name."]}, "notes": ["Tb is calculated as trivalent, with its 4f electrons held in the core, so their moment and levels are left out. Its PAW file is pslibrary's, regenerated by Quantum ESPRESSO 7.5's atomic code with an added f projector that was set by agreement with VASP.", "Holding 4f in the core can leave false steps in formation energy against La and Lu, which keep it in the valence. We haven't measured them in BLYP. A frozen 4f shell overstates the lanthanides' contraction. In our r²SCAN tests against measured cells, insulators' volumes were typically 2% too large with Pr or Nd and 1 to 2% too small with Dy to Tm, against 0.5% too large with Y, La or Lu. Tb's filled 4f level can really lie above the anions' bands, and narrow the gap greatly. Tb₂O₃'s measured optical gap is 3.8 eV (quoted by Gillen et al., arXiv:1208.0503), while in our test HSE06 gave 5.1 with that shell frozen."], "structure": {"origin_choice": 2, "cell": {"a": 7.291, "c": 6.395}, "sites": [["Tb", "4a", 0, 0.75, 0.125], ["V", "4b", 0, 0.25, 0.375], ["O", "16h", 0, 0.0673, 0.2023]], "relaxed_in": "BLYP", "starting_structure": "a measured one from the Crystallography Open Database", "before_relaxation": {"space_group": "I4_1/amd", "origin_choice": 2, "cell": {"a": 7.177, "c": 6.329}, "sites": [["Tb", "4a", 0, 0.75, 0.125], ["V", "4b", 0, 0.25, 0.375], ["O", "16h", 0, 0.065, 0.201]]}}, "values": {"volume_Å3_per_atom": 14.16, "density_g_per_cm3": 5.35, "formation_energy_eV_per_atom": -3.204, "band_gap_eV": 2.85, "least_direct_gap_eV": 2.85, "magnetic_order_without_4f_moments": "none"}, "measured": ["Measured at an unlisted temperature: a = 7.177 Å and c = 6.329 Å (Fuess and Kallel, Journal of Solid State Chemistry 5, 11, 1972; COD 1526059). The relaxed volume is 4.3% larger. In the measured cell, the relaxed fractional coordinates put every atom within 0.02 Å of its measured place."], "notes_on_the_results": {"notes": ["Relaxed TbVO₄: space group I4_1/amd, 12 atoms in the primitive cell, 14.16 Å³ per atom, 5.35 g/cm³", "Neighbours: Tb has 8 O (4 at 2.37 and 4 at 2.48 Å) [distorted TbO₈ triangular dodecahedron]. V has 4 O at 1.73 Å [VO₄ tetrahedron, angles 101 to 114°]. O has 1 V at 1.73 Å and 2 Tb at 2.37 and 2.48 Å. The shortest Tb–V distance is 3.20 Å, Tb–Tb 3.98 Å and V–V 3.98 Å.", "Formation energy: −3.204 eV per atom, from hcp Tb (space group P6_3/mmc), bcc V (space group Im-3m) and O₂ molecules.", "Magnetism: no moments survive from a start with parallel spins. Tb's 4f moment is left out, since its 4f electrons are held in the core.", "Band gap (BLYP): 2.85 eV, direct, at Γ."]}, "run_times": {"this_calculation": ["Our DFT code, BLYP single point, 2 runs (12 atoms): 4 s (6×6×6 k-mesh) and 16 s (4×4×4 k-mesh, spin-polarised) on 4 vCPUs.", "Our DFT code, BLYP relaxation (12 atoms, 4×4×4 k-mesh, 6 steps): 31 s on 4 vCPUs (Intel Xeon).", "Our DFT code, BLYP single point with band energies, 3 runs (12 atoms, 4×4×4 k-mesh): from 3 s (bands at 9 k-points) to 13 s (bands at 60 k-points) on 4 vCPUs, summing to 23 s.", "Together these used 4.9 vCPU-minutes."]}}